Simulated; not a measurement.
{"series": "Ru adatoms on Mo(110), with a solute in a quarter of its top layer", "what_changes": "the solute", "about": "These values are gathered from the members' own records, and the series may have further members that aren't given here. A pair of members is compared in the methods that have both. The methods disagree on it if two put it in opposite orders, each by more than any stated margin, and it's otherwise too close to tell if one is within that margin. Signs are counted likewise. A percentage is null where the mean size is within the margin. Agreement between methods doesn't show that they're right.", "quantities": [{"quantity": "barrier for hopping, in the easiest direction, in eV", "methods_and_checks": [{"for": ["none"], "about": "Plane-wave PAW in the DFT code. Sites and paths were searched on a learned potential that was corrected to each member's first method, and were converged in every semilocal one, while any hybrid's values are single points. A barrier for hopping is the highest saddle on the lowest route that was found from the adatom's lowest site to a copy of it, less that site's energy. On flat faces, mostly of metals, r²SCAN+rVV10's barriers have a median error of 26% against 87 measurements, which misses our mark of 20%."}, {"for": ["Mg", "Al", "Si", "Ti", "Cr", "Mn", "Co", "Ni", "Cu", "Zn", "Ga", "Ge", "Zr", "Ru", "Pd", "Ag", "In", "Sn", "Sb", "Ta", "W", "Ir", "Pt", "Au", "Pb"], "about": "Plane-wave PAW in the DFT code. Sites and paths were searched on a learned potential that was corrected to each member's first method, and were converged in every semilocal one, while any hybrid's values are single points. A barrier for hopping is the highest saddle on the lowest route that was found from the adatom's lowest site to a copy of it, less that site's energy. On flat faces, mostly of metals, r²SCAN+rVV10's barriers have a median error of 26% against 87 measurements, which misses our mark of 20%. No strained, capped, alloyed or partly covered metal was among them."}], "members": [{"member": "none", "r²SCAN+rVV10": 0.725, "PBEsol": 0.747, "RPBE": 0.684}, {"member": "Mg", "r²SCAN+rVV10": 1.736, "PBEsol": 1.767, "RPBE": 1.599}, {"member": "Al", "r²SCAN+rVV10": 0.952, "PBEsol": 1.014, "RPBE": 0.885}, {"member": "Si", "r²SCAN+rVV10": 0.969, "PBEsol": 0.972, "RPBE": 0.874}, {"member": "Ti", "r²SCAN+rVV10": 0.809, "PBEsol": 0.842, "RPBE": 0.799}, {"member": "Cr", "PBEsol": 1.118, "r²SCAN+rVV10": 0.674, "RPBE": 0.861}, {"member": "Mn", "note": "Its own record lists a doubt.", "PBEsol": 0.813, "r²SCAN+rVV10": 0.868, "RPBE": 0.649}, {"member": "Co", "PBEsol": 0.895, "r²SCAN+rVV10": 0.686, "RPBE": 0.681}, {"member": "Ni", "note": "Its own record lists a doubt.", "r²SCAN+rVV10": 0.796, "PBEsol": 0.817, "RPBE": 0.702}, {"member": "Cu", "r²SCAN+rVV10": 0.976, "PBEsol": 1.015, "RPBE": 1.016}, {"member": "Zn", "r²SCAN+rVV10": 1.192, "PBEsol": 1.225, "RPBE": 1.187}, {"member": "Ga", "r²SCAN+rVV10": 0.97, "PBEsol": 1.017, "RPBE": 0.939}, {"member": "Ge", "r²SCAN+rVV10": 0.708, "PBEsol": 0.745, "RPBE": 0.661}, {"member": "Zr", "r²SCAN+rVV10": 1.519, "PBEsol": 1.512, "RPBE": 1.385}, {"member": "Ru", "r²SCAN+rVV10": 0.882, "PBEsol": 0.884, "RPBE": 0.815}, {"member": "Pd", "r²SCAN+rVV10": 1.249, "PBEsol": 1.242, "RPBE": 1.216}, {"member": "Ag", "note": "Its own record lists a doubt, and the adatom is only metastable on the surface. A rearranged structure has an adsorption energy of -7.23 eV in r²SCAN+rVV10.", "r²SCAN+rVV10": 1.794, "PBEsol": 1.779, "RPBE": 1.687}, {"member": "In", "r²SCAN+rVV10": 1.556, "PBEsol": 1.569, "RPBE": 1.42}, {"member": "Sn", "r²SCAN+rVV10": 1.251, "PBEsol": 1.281, "RPBE": 1.134}, {"member": "Sb", "note": "Its own record lists a doubt.", "r²SCAN+rVV10": 1.085, "PBEsol": 1.069, "RPBE": 1.013}, {"member": "Ta", "r²SCAN+rVV10": 0.872, "PBEsol": 0.909, "RPBE": 0.821}, {"member": "W", "r²SCAN+rVV10": 0.895, "PBEsol": 0.888, "RPBE": 0.837}, {"member": "Ir", "r²SCAN+rVV10": 0.882, "PBEsol": 0.88, "RPBE": 0.812}, {"member": "Pt", "r²SCAN+rVV10": 0.988, "PBEsol": 1.087, "RPBE": 1.008}, {"member": "Au", "r²SCAN+rVV10": 1.457, "PBEsol": 1.447, "RPBE": 1.359}, {"member": "Pb", "note": "Its own record lists a doubt, and the adatom is only metastable on the surface. A rearranged structure has an adsorption energy of -6.70 eV in r²SCAN+rVV10.", "r²SCAN+rVV10": 1.313, "PBEsol": 1.339, "RPBE": 1.184}], "agreement": {"margin": 0.02, "all methods": {"on_each_member's_sign": {"agree": 26, "disagree": 0}, "on_each_pair's_order": {"agree": 265, "disagree": 27, "too_close_to_tell": 33}}, "PBEsol against r²SCAN+rVV10": {"on_each_member's_sign": {"agree": 26, "disagree": 0}, "on_each_pair's_order": {"agree": 274, "disagree": 22, "too_close_to_tell": 29}, "mean_difference": 0.0411, "mean_absolute_difference_as_percent_of_the_mean_size": 4.7, "mean_absolute_difference_in_changes_between_members_as_percent_of_their_mean_size": 20.9}, "RPBE against r²SCAN+rVV10": {"on_each_member's_sign": {"agree": 26, "disagree": 0}, "on_each_pair's_order": {"agree": 279, "disagree": 15, "too_close_to_tell": 31}, "mean_difference": -0.0606, "mean_absolute_difference_as_percent_of_the_mean_size": 7.4, "mean_absolute_difference_in_changes_between_members_as_percent_of_their_mean_size": 22.4}}}, {"quantity": "adsorption energy, in eV", "methods_and_checks": ["Plane-wave PAW in the DFT code. Sites and paths were searched on a learned potential that was corrected to each member's first method, and were converged in every semilocal one, while any hybrid's values are single points. An adsorption energy is from the clean slab and the free atom, and is negative where the atom binds. Against 26 measured adsorption energies of metal atoms, nearly all on metals, r²SCAN+rVV10's median error is 26% (0.53 eV; always guessing the measured median gives 15%), and it binds too strongly in 21. That misses our mark of 10%."], "members": [{"member": "none", "r²SCAN+rVV10": -6.214, "PBEsol": -7.21, "RPBE": -5.771}, {"member": "Mg", "r²SCAN+rVV10": -6.272, "PBEsol": -7.263, "RPBE": -5.842}, {"member": "Al", "r²SCAN+rVV10": -5.911, "PBEsol": -6.934, "RPBE": -5.495}, {"member": "Si", "r²SCAN+rVV10": -5.91, "PBEsol": -6.936, "RPBE": -5.487}, {"member": "Ti", "r²SCAN+rVV10": -6.25, "PBEsol": -7.221, "RPBE": -5.811}, {"member": "Cr", "PBEsol": -7.469, "r²SCAN+rVV10": -6.135, "RPBE": -5.893}, {"member": "Mn", "note": "Its own record lists a doubt.", "PBEsol": -7.199, "r²SCAN+rVV10": -6.086, "RPBE": -5.641}, {"member": "Co", "PBEsol": -7.211, "r²SCAN+rVV10": -6.119, "RPBE": -5.65}, {"member": "Ni", "note": "Its own record lists a doubt.", "r²SCAN+rVV10": -6.164, "PBEsol": -7.158, "RPBE": -5.642}, {"member": "Cu", "r²SCAN+rVV10": -6.021, "PBEsol": -7.02, "RPBE": -5.597}, {"member": "Zn", "r²SCAN+rVV10": -5.988, "PBEsol": -6.972, "RPBE": -5.553}, {"member": "Ga", "r²SCAN+rVV10": -5.7, "PBEsol": -6.739, "RPBE": -5.286}, {"member": "Ge", "r²SCAN+rVV10": -5.42, "PBEsol": -6.468, "RPBE": -5.012}, {"member": "Zr", "r²SCAN+rVV10": -6.309, "PBEsol": -7.29, "RPBE": -5.862}, {"member": "Ru", "r²SCAN+rVV10": -6.242, "PBEsol": -7.21, "RPBE": -5.774}, {"member": "Pd", "r²SCAN+rVV10": -6.08, "PBEsol": -7.059, "RPBE": -5.615}, {"member": "Ag", "note": "Its own record lists a doubt, and the adatom is only metastable on the surface. A rearranged structure has an adsorption energy of -7.23 eV in r²SCAN+rVV10.", "r²SCAN+rVV10": -6.182, "PBEsol": -7.153, "RPBE": -5.706}, {"member": "In", "r²SCAN+rVV10": -5.743, "PBEsol": -6.766, "RPBE": -5.332}, {"member": "Sn", "r²SCAN+rVV10": -5.307, "PBEsol": -6.355, "RPBE": -4.921}, {"member": "Sb", "note": "Its own record lists a doubt.", "r²SCAN+rVV10": -5.203, "PBEsol": -6.175, "RPBE": -4.84}, {"member": "Ta", "r²SCAN+rVV10": -6.231, "PBEsol": -7.198, "RPBE": -5.781}, {"member": "W", "r²SCAN+rVV10": -6.391, "PBEsol": -7.353, "RPBE": -5.928}, {"member": "Ir", "r²SCAN+rVV10": -6.176, "PBEsol": -7.149, "RPBE": -5.699}, {"member": "Pt", "r²SCAN+rVV10": -6.019, "PBEsol": -7.102, "RPBE": -5.623}, {"member": "Au", "r²SCAN+rVV10": -6.104, "PBEsol": -7.081, "RPBE": -5.628}, {"member": "Pb", "note": "Its own record lists a doubt, and the adatom is only metastable on the surface. A rearranged structure has an adsorption energy of -6.70 eV in r²SCAN+rVV10.", "r²SCAN+rVV10": -5.26, "PBEsol": -6.321, "RPBE": -4.9}, {"member": "Bi", "note": "Its own record lists a doubt, and the adatom is only metastable on the surface. A rearranged structure has an adsorption energy of -7.09 eV in r²SCAN+rVV10.", "r²SCAN+rVV10": -5.182, "PBEsol": -6.105, "RPBE": -4.721}], "agreement": {"margin": 0.02, "all methods": {"on_each_member's_sign": {"agree": 27, "disagree": 0}, "on_each_pair's_order": {"agree": 304, "disagree": 18, "too_close_to_tell": 29}}, "PBEsol against r²SCAN+rVV10": {"on_each_member's_sign": {"agree": 27, "disagree": 0}, "on_each_pair's_order": {"agree": 310, "disagree": 18, "too_close_to_tell": 23}, "mean_difference": -1.02, "mean_absolute_difference_as_percent_of_the_mean_size": 17.1, "mean_absolute_difference_in_changes_between_members_as_percent_of_their_mean_size": 18.4}, "RPBE against r²SCAN+rVV10": {"on_each_member's_sign": {"agree": 27, "disagree": 0}, "on_each_pair's_order": {"agree": 317, "disagree": 9, "too_close_to_tell": 25}, "mean_difference": 0.43, "mean_absolute_difference_as_percent_of_the_mean_size": 7.2, "mean_absolute_difference_in_changes_between_members_as_percent_of_their_mean_size": 13.7}}}, {"quantity": "barrier for exchange with a surface atom, in eV", "methods_and_checks": ["Plane-wave PAW in the DFT code. Sites and paths were searched on a learned potential that was corrected to each member's first method, and were converged in every semilocal one, while any hybrid's values are single points. In an exchange the adatom takes a surface atom's place, and that atom becomes the adatom. On flat faces, mostly of metals, r²SCAN+rVV10's barriers have a median error of 26% against 87 measurements, which misses our mark of 20%. No strained, capped, alloyed or partly covered metal was among them."], "members": [{"member": "Mg", "r²SCAN+rVV10": 1.707, "PBEsol": 1.698, "RPBE": 1.623}, {"member": "Si", "r²SCAN+rVV10": 0.841, "PBEsol": 0.808, "RPBE": 0.785}, {"member": "Cr", "PBEsol": 1.65, "r²SCAN+rVV10": 2.127, "RPBE": 1.939}, {"member": "Ni", "note": "Its own record lists a doubt.", "r²SCAN+rVV10": 1.041, "PBEsol": 0.951, "RPBE": 1.041}, {"member": "Cu", "r²SCAN+rVV10": 1.056, "PBEsol": 0.953, "RPBE": 0.946}, {"member": "Zn", "r²SCAN+rVV10": 1.002, "PBEsol": 0.909, "RPBE": 0.91}, {"member": "Ga", "r²SCAN+rVV10": 0.892, "PBEsol": 0.816, "RPBE": 0.85}, {"member": "Ge", "r²SCAN+rVV10": 0.442, "PBEsol": 0.419, "RPBE": 0.422}, {"member": "Pd", "r²SCAN+rVV10": 0.924, "PBEsol": 0.891, "RPBE": 0.76}, {"member": "Ag", "note": "Its own record lists a doubt, and the adatom is only metastable on the surface. A rearranged structure has an adsorption energy of -7.23 eV in r²SCAN+rVV10.", "r²SCAN+rVV10": 1.403, "PBEsol": 1.471, "RPBE": 1.115}, {"member": "In", "r²SCAN+rVV10": 1.909, "PBEsol": 1.913, "RPBE": 1.68}, {"member": "Sn", "r²SCAN+rVV10": 0.845, "PBEsol": 0.817, "RPBE": 0.753}, {"member": "Sb", "note": "Its own record lists a doubt.", "r²SCAN+rVV10": 0.271, "PBEsol": 0.283, "RPBE": 0.247}, {"member": "Pt", "r²SCAN+rVV10": 0.97, "PBEsol": 1.004, "RPBE": 0.818}, {"member": "Au", "r²SCAN+rVV10": 0.799, "PBEsol": 0.804, "RPBE": 0.687}, {"member": "Pb", "note": "Its own record lists a doubt, and the adatom is only metastable on the surface. A rearranged structure has an adsorption energy of -6.70 eV in r²SCAN+rVV10.", "r²SCAN+rVV10": 0.548, "PBEsol": 0.582, "RPBE": 0.489}], "agreement": {"margin": 0.02, "all methods": {"on_each_member's_sign": {"agree": 16, "disagree": 0}, "on_each_pair's_order": {"agree": 103, "disagree": 8, "too_close_to_tell": 9}}, "PBEsol against r²SCAN+rVV10": {"on_each_member's_sign": {"agree": 16, "disagree": 0}, "on_each_pair's_order": {"agree": 107, "disagree": 5, "too_close_to_tell": 8}, "mean_difference": -0.0505, "mean_absolute_difference_as_percent_of_the_mean_size": 6.7, "mean_absolute_difference_in_changes_between_members_as_percent_of_their_mean_size": 19.3}, "RPBE against r²SCAN+rVV10": {"on_each_member's_sign": {"agree": 16, "disagree": 0}, "on_each_pair's_order": {"agree": 114, "disagree": 3, "too_close_to_tell": 3}, "mean_difference": -0.107, "mean_absolute_difference_as_percent_of_the_mean_size": 10.2, "mean_absolute_difference_in_changes_between_members_as_percent_of_their_mean_size": 16.1}}}]}